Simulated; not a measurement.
{"formula": "KPbPmBr6", "space_group": "P-31c", "property": "relaxed structure and formation energy", "method": {"name": "r²SCAN+rVV10", "program": "Our DFT code, and our DFT code for spin–orbit coupling"}, "notes": ["A learned potential took the relaxation's first steps, and DFT finished it. No distortion of lower symmetry was looked for, except any that an order of spins or orbitals brings, so the crystal may be unstable against one.", "The values with spin–orbit coupling rest on a further run, with no atom moved. All the others leave it out. In our tests on four compounds of Pb, formation energies lay 0.12 eV per atom below measured enthalpies on average without the coupling, and 0.03 below with it.", "The hull is built from a list of measured and predicted phases of these elements, in the same method. Most of those were relaxed by a learned potential and then loosely by DFT, which in a few left the potential's cell as it was.", "The density takes Pm's mass number as 145.", "The formation energy is relative to bcc K, fcc Pb, double hcp Pm and solid Br₂.", "Our list of phases has no other structure of this formula, so none was compared.", "Pm is calculated as trivalent, with its 4f electrons held in the core, so their moment and levels are left out. Its PAW file is pslibrary's, regenerated with an added f projector that was set by agreement with VASP.", "Promethium has no stable isotope, so this crystal is radioactive.", "The gap in r²SCAN+rVV10 is usually too narrow, but the 4f levels that are left out, above all Pr's and Tb's, can really lie inside a wide gap, and make the real one narrower still.", "With spin–orbit coupling a gap in r²SCAN+rVV10 is usually too narrow, so it needn't be nearer the real one than the gap without."], "values": {"formation_energy_eV_per_atom": -1.729, "energy_above_hull_meV_per_atom": 50, "band_gap_eV": 4.44, "gap_is_direct": false, "least_direct_gap_eV": 4.46, "density_g_per_cm3": 4.28, "volume_Å3_per_atom": 37.49, "magnetic_order_without_4f_moments": "none", "formation_energy_with_spin_orbit_eV_per_atom": -1.695, "band_gap_with_spin_orbit_eV": 3.67, "least_direct_gap_with_spin_orbit_eV": 3.7, "dimensions_of_bonding": 3, "is_polar": false, "nearest_neighbours_Å": {"Pm–Br": 2.87, "Pb–Br": 3.02, "K–Br": 3.24}, "neighbours": {"K": "6 Br at 3.24 Å [KBr₆ octahedron, angles 85 to 95°]", "Pb": "6 Br at 3.02 Å [PbBr₆ octahedron, angles 81 to 94°]", "Pm": "6 Br at 2.87 Å [PmBr₆ octahedron, angles 86 to 94°]", "Br": "1 Pm at 2.87 Å, 1 Pb at 3.02 Å and 1 K at 3.24 Å"}, "lowest_mixture_of_other_formulas": [{"formula": "K2PmBr5", "space_group": "Pnma", "share_of_atoms": 0.444, "formation_energy_eV_per_atom": -2.125, "structure_is_by_analogy": true}, {"formula": "PbBr2", "space_group": "Pnma", "share_of_atoms": 0.333, "formation_energy_eV_per_atom": -1.055, "structure_is_from": "the Materials Project"}, {"formula": "PmBr3", "space_group": "Cmcm", "share_of_atoms": 0.222, "formation_energy_eV_per_atom": -2.172, "structure_is_by_analogy": true}], "energy_above_that_mixture_meV_per_atom": 50}, "structure": {"cell": {"a": 7.616, "c": 13.434}, "sites": [["K", "2b", 0, 0, 0], ["Pb", "2c", "1/3", "2/3", 0.25], ["Pm", "2d", "2/3", "1/3", 0.25], ["Br", "12i", 0.0146, 0.3695, 0.6268]], "relaxed_in": "r²SCAN+rVV10", "before_relaxation": {"source": "a calculated one from the Alexandria database", "space_group": "P-31c", "cell": {"a": 7.715, "c": 14.276}, "sites": [["K", "2b", 0, 0, 0], ["Pb", "2c", "1/3", "2/3", 0.25], ["Pm", "2d", "2/3", "1/3", 0.25], ["Br", "12i", 0.0163, 0.372, 0.6332]]}}, "notes_on_the_results": {"notes": ["Through its 6 Br, Pb shares edges with 3 Pm. Through its 6 Br, Pm shares edges with 3 Pb. That count leaves out K.", "Formation energies here have false steps from one lanthanide to the next. The energy above the hull mostly cancels these steps. These calculations overstate the lanthanides' contraction. In our r²SCAN tests against measured cells, insulators' volumes were typically 2% too large with Pr or Nd and 1 to 2% too small with Dy to Tm, against 0.5% too large with Y, La or Lu.", "No moments survive from a start with parallel spins.", "The band gap is indirect, from a point near k = (0.36, −0.18, 0.11) to a point near k = (0.24, 0.23, 0.41). At their nearest, the two edges' k-points lie 0.25 Å⁻¹ apart. The least direct gap lies at a point near k = (0.43, −0.21, 0.23). Here k is in the reciprocal axes of the conventional cell.", "The earlier builds can't add it with PAW files that hold 4f electrons in the core. The two runs' gaps are 3.68 eV with the coupling and 4.44 eV without it, and the gap that is given adds that change to the ground state's own."], "on_the_method": {"known_error": "On compounds with a large volume per atom in our tests, it missed measured formation enthalpies by 0.06 eV per atom and volumes by 1.7% on average. Its competing phases and elements may have used any of our builds. Put on one zero, their energies agreed within 0.13 meV per atom in nine of ten, but about one magnetic run in fifty ended in another state."}}, "run_times": {"relaxation_and_ground_state": ["The learned potential PET-OMat, first guess at the structure, which DFT may not use (18 atoms): 8 s on 4 vCPUs (Intel Xeon).", "Our DFT code, r²SCAN+rVV10 single point (18 atoms, 18 k-points, spin-polarised): 37 s on 4 vCPUs (Intel Xeon).", "Our DFT code, r²SCAN+rVV10 relaxation, 3 runs (18 atoms): from 12 s (75 k-points, 2 steps) to 21 s (18 k-points, 7 steps) on 16 vCPUs (Intel Xeon), summing to 47 s.", "Our DFT code, r²SCAN+rVV10 single point with band energies, 3 runs (18 atoms, 18 k-points): from 11 s (bands at 25 k-points) to 15 s (bands at 31 k-points) on 16 vCPUs (Intel Xeon), summing to 40 s.", "Our DFT code, r²SCAN+rVV10 single point with band energies (18 atoms, 12 k-points, bands at 13 k-points): 21 s on 16 vCPUs (Intel Xeon).", "Our DFT code, r²SCAN+rVV10+SOC single point with band energies (18 atoms, 12 k-points, bands at 13 k-points, with a search for the band edges over many further k-points): 57 s on 16 vCPUs (Intel Xeon).", "Together these used 47 vCPU-minutes."]}}